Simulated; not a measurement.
{"formula": "CuFeO(PO4)", "space_group": "Pnma", "property": "surface energy and band edges", "of": {"face": "(0 1 0)", "terminations": ["half a plane of Cu, with O at 0.35 Å beneath it as cut", "half a plane of Cu, with O at 0.37 Å beneath it as cut"]}, "method": {"name": "r²SCAN+U (U = 2.5 eV on Fe) on a slab", "program": "dft", "known_error": "Magnets with a gap are untested, and on ten faces of other crystals ionisation energies were on average 0.8 eV too low in r²SCAN and 0.4 eV off in HSE06, and up to 1.7 and 1.1 too low. No slab in those tests had a U."}, "notes": ["The slab was started in the crystal's magnetic order, and no other was tried at the face.", "The moments are sizes, for each element's outermost atoms, however deep those lie. Each is within a sphere whose radius is about 0.4 of its atom's shortest bond, so a change in that bond at the face changes the value by that alone.", "The cut leaves half of one plane on each side, and a face that ends in a whole plane can have very different values.", "The cut breaks 11.1 Cu–O (1.96 to 2.43 Å) and 7.4 Fe–O (2.03 Å) bonds per nm², for the two new faces together.", "The slab's two sides differ, so its energy and stress are their means, and any pair of numbers is in the order of the terminations.", "With a U, the d or f electrons at a face may have several states, and no other was sought.", "The slab is bare and stoichiometric. A learned potential (PET-OMat) chose its cut and starting positions, from which r²SCAN+U relaxed it, with its middle held. A reconstruction may have been missed.", "The remaining notes are on the crystal's structure and ground state.", "r²SCAN+U can choose the wrong magnetic order, or give one to a crystal that really has none."], "caution": "The crystal's structure or ground state is in some doubt; see the notes after the results.", "values": {"mean_surface_energy_J_per_m2": 1.08, "ionisation_energy_eV": [7.16, 6.95], "electron_affinity_eV": [5.71, 5.49], "mean_tensile_surface_stress_averaged_over_directions_N_per_m": 0.4, "outer_atoms_move_out_from_slab_middle_A": [{"Cu": -0.62}, {"Cu": -0.64}], "moment_within_spheres_of_topmost_atoms_μB": [{"Cu": 0.61, "Fe": 3.8}, {"Cu": 0.63, "Fe": 3.82}], "their_moment_within_spheres_in_the_crystal_μB": [{"Cu": 0.67, "Fe": 3.91}, {"Cu": 0.67, "Fe": 3.94}]}, "structure": {"cell": {"a": 7.584, "b": 6.407, "c": 7.144}, "sites": [["Cu", "4a", 0, 0, 0], ["Fe", "4c", 0.1757, 0.25, 0.287], ["P", "4c", 0.3921, 0.25, 0.8691], ["O", "4c", 0.0687, 0.25, 0.5313], ["O", "4c", 0.2364, 0.25, 0.0042], ["O", "4c", 0.4152, 0.25, 0.3699], ["O", "8d", 0.1236, 0.5564, 0.2399]], "relaxed_in": "r²SCAN+U (U = 2.5 eV on Fe)", "starting_structure": "a measured one from the Crystallography Open Database", "slab": {"atoms": 128, "thickness_A": 25.6, "surface_cell": {"a": 7.14, "b": 7.58, "gamma": 90.0}}}, "ground_state": {"method": "r²SCAN+U", "program": "dft", "energy_above_hull_meV_per_atom": 0, "magnetic_order": "antiferromagnetic"}, "notes_on_the_results": {"notes": ["A calculation of the band edges in HSE06 failed, since the slab's spins changed in one of its runs.", "The remaining notes are on the crystal's structure and ground state.", "In its magnetic order, a distortion shifts atoms by up to 0.02 Å, which is averaged out in the structure that is given.", "The crystal has moments on Cu, which has no U, and in our tests on such compounds the gap in r²SCAN+U was typically a third of HSE06's."]}, "run_times": {"this_property": ["The learned potential PET-OMat, first guess at the structure, which DFT may not use (64 atoms): 13 s on 4 vCPUs (Intel Xeon).", "The learned potential PET-OMat, screening and relaxations of candidate slabs, 7 runs: from 9 s (at most 96 atoms) to 20 min (at most 200 atoms, 8 faces) on 16 vCPUs, summing to 43 min.", "r²SCAN+U relaxation in a fixed cell, 6 runs (spin-polarised, cell with vacuum): from 1.9 min (64 atoms, 9 k-points, 8 steps) to 15 min (192 atoms, 8 k-points, 7 steps) on 16 vCPUs, summing to 43 min.", "r²SCAN+U single point, 15 runs (spin-polarised): from 26 s (64 atoms, 18 k-points) to 17 min (192 atoms, 12 k-points, cell with vacuum) on 16 vCPUs, summing to 49 min.", "r²SCAN+U single point, 2 runs (spin-polarised): 10 min (64 atoms, 390 k-points) and 13 min (192 atoms, 30 k-points, cell with vacuum) on 32 vCPUs.", "r²SCAN+U single point with band energies, 4 runs (spin-polarised): from 23 s (64 atoms, 12 k-points, bands at 1 k-point) to 24 min (192 atoms, 12 k-points, bands at 17 k-points, cell with vacuum) on 16 vCPUs, summing to 48 min.", "HSE06 single point with band energies (64 atoms, 8 k-points, bands at 2 k-points, spin-polarised): 93 s on 32 vCPUs (AMD EPYC).", "HSE06 single point (128 atoms, 2 k-points, spin-polarised, cell with vacuum): 5.6 min on 16 vCPUs (AMD EPYC).", "HSE06 single point (128 atoms, 6 k-points, spin-polarised, cell with vacuum): 49 min on 32 vCPUs (AMD EPYC).", "HSE06 single point (64 atoms, 4 k-points, spin-polarised, cell with vacuum): 38 min on 16 vCPUs (AMD EPYC).", "Together these used 100 vCPU-hours.", "These runs were for 5 cuts of its faces together."]}}